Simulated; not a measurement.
{"film": "Mo", "face": "Mo(111)", "precursor": "Mo(PhEt)2", "co_reactants": ["H2O"], "abbreviations": {"PhEt": "ethylbenzene, C8H10"}, "about": "A calculated cycle of thermal atomic layer deposition (ALD), in growth on one face of the film itself, so it says nothing of nucleation on another material. Its values are calculated, and use a measurement only where they say so. The precursor and the process may never have been tried, and volatility wasn't calculated. * marks an adsorbed species, (g) a gas and (s) a solid. Formulas show which atoms are joined, and no multiple bonds.", "caveat": "In rev-vdW-DF2's tests of this slab with Cl, CO and an adatom, a finer k-mesh than the energies' moved an energy of adsorption by up to 0.03 eV (1.5%), a wider cell (where the site was the same) by 0.010 eV (0.6%), and more held layers by 0.06 eV (3.7%), where the percentages are of those energies' mean size.", "series": ["Thermal ALD on Mo(111) with H2O, in which the metal's precursor changes", "Thermal ALD on Mo(111) from Mo(PhEt)2, in which the co-reactant changes", "Thermal ALD from Mo(PhEt)2 and H2O, in which the film or its face changes"], "conditions": "Mo(PhEt)2 at 10 Pa for 2 s, then H2O at 100 Pa for 10 s, each followed by 5 s in vacuum.", "method": {"slab": "The slab was cut from the crystal at rev-vdW-DF2's lattice (a = 3.149 Å), and is 9.7 Å thick, with its lowest 50% of atoms held. In rev-vdW-DF2 its surface energy is 8% above that of the lowest face that was tried, (110).", "dft": "Plane-wave PAW DFT in our DFT code. Each adsorbed fragment and each step was calculated alone on a slab about 11 to 14 Å wide. Learned potentials proposed poses and paths, and rev-vdW-DF2 gave the structures and the adsorbates' harmonic vibrations. r²SCAN+rVV10, optB88-vdW and RPBE are single points on those. optB88-vdW is close kin to rev-vdW-DF2, so their agreement shows little. RPBE has no dispersion, and can leave a molecule unbound on those structures, which acts as a false barrier to its landing, so its kinetics means little for bulky precursors.", "network": "The steps were listed by rule: the loss of each ligand, the scissions of small fragments, chosen transfers of H and of ligands, and the ways to volatile products. A step outside that list may be faster. A metal complex or silane that any of our cycles doses is taken only in the pose in which it lands, even where a step makes it on the face. Some have a form that is lower by 0.2 to about 2 eV, so such a step can be far too slow. A larger ligand breaks down only by the one or two routes that a rough search with the learned potential PET-MAD found easiest, and takes H in one order. That choice matters: for one Ru precursor, adding other cycles' carbon fragments cut the growth 7 to 600 times, and the precursor's own deposition thousands of times.", "rates": "Harmonic transition-state theory, on the adsorbates' own modes less a saddle's lowest, with those under 50 cm⁻¹ raised to that, and ideal gases with their full entropy. There's no tunnelling, and equivalent paths count once. Diffusion and a molecule's landing in its adsorbed state are assumed to have no barrier. An atom joins or leaves a solid, with no barrier, as a bare adatom. On a flat face a lone one usually lies well above the solid, so the last ligand may leave more easily at a real step or island. A metal atom can also do so with one of the face's O, as at a kink, and in a further run with one halogen. Either can give etching, which may or may not be real. Where DFT's layers of a compound film's own elements, or of Al or Zn, gather into islands, atoms also pass straight between those and the solids, which can speed etching as well as growth, though a step's values are a lone adatom's. Other atoms first have to leave theirs.", "simulation": "Our own mean-field rate equations, with 15 sites a nm² and nothing fitted to measurements, ran from the clean face for up to 100 cycles. Residues can go on building up for thousands, so even a growth that isn't marked as still changing may later fall, or stop. By-products never return, one with a metal, Si or B but no C or H leaves no faster than its vapour pressure in that functional allows (where it isn't also a reactant, and the calculated solids and 100 Pa of O2 can make it up; RPBE's is often many powers of ten above the others', and can give false etching), and the face keeps its structure. In a cycle, residues stay on top and block the face, and a solid that their chemical potentials favour is only noted. The precursor was also run by itself, on the steps that all its cycles on this face share, and once more with its metal's carbides, nitrides, oxides and phosphides free to grow and one atomic layer of the film within reach. Any carbon of its own can also become graphite, with no barrier, in a third such run, and in no other. In those three its own O, and its N except on a nitride, are crowded as its other fragments are. No other solid has a surface of its own, so the model can miss the growth of an oxide that ends a real window. The cycles ended sooner only where they repeated exactly, or were very slow to integrate. Any others are marked as still changing if their deposit varied by over 5% plus 0.005 atoms a nm² in the last 30, unless they swing. A swing's mean can depend on the time steps. Bare foreign adatoms that are under 1e-20 a site name no solid, unless the face also holds islands of them, or bare carbon chains.", "crowding": "A fragment's binding weakens as in DFT's layers of it, or of one with the same two or more atoms other than H, and steeply beyond the densest, which a small cell can make too sharp for a large ligand. Any other, and NH3, is raised by the layer's spreading pressure times its van der Waals footprint, and if it's volatile by at most its binding. Any attraction in DFT's layers is left out, unless single atoms gather into islands. A gas with a calculated vapour pressure counts as volatile above 1e-4 Pa, a sharp switch that can itself start or stop the growth. Only this cycle's own layers lend their curves, so another cycle on this face may crowd the same fragment differently. A molecule that may lie on top of the layer takes almost no room, so one that evaporates slowly can pile up past a layer. A metal complex's saddle is raised as its reactants are, and any other by the mean of its two sides. There are no hydrogen bonds between unlike species, so NH3 and H2O are hindered too much. In 5678 of our rev-vdW-DF2 calculations of a fragment or a saddle in a layer of another, made after this rule was chosen, the mean rise was 0.52 eV, and 0.80 eV by this rule, whose mean error was 0.50 eV (77% of the rises' mean size). 40% of those layers were of O, CO, Cl or F, and 75% on pure metals. A full layer can jam, since a step's products need their whole size in it, which can give a false lack of growth. Growth can be very sensitive to those sizes: making one residue 7% smaller cut one cycle's a hundredfold, and giving fragments that differ only in H their own sizes, in place of one, moved some onsets by over 200 K, in several functionals alike. The model also assumes that H crowds only H, that bare metal atoms crowd only each other, that a co-reactant's own O, N, halogen, Si, B, Al or Zn species crowd only each other (but for O beside a halide or oxide precursor), and that all the rest crowd each other. In DFT's layers those groups do crowd each other. The assumption stands in for a real layer's defects and for reactions on top of it, so the groups' amounts can add up to more than a real face holds. One further run has a single group. Where a layer was calculated in two cells, and its lone fragment binds more strongly in the wider one than in the narrower, that gain is left out, as is any smaller repulsion."}, "checks_against_measurements": ["This model missed our pass mark against published processes (70% of each outcome right, and temperatures within 50 K, better than guessing their median and 75% in order). So did an earlier version, whose cases guided its changes. It ran at its own doses, on flat faces, and is fitted to no case, but wasn't built blind to any. Growth counted, self-limited or not, at any temperature that the paper tried, unless one foreign solid stayed favoured. The figures are rev-vdW-DF2's. Its new cases are too few for a pass. Of 6 processes that grew the metal, it grew it in 3, but all of those are just old cases with one more dose. In 6 that grew an oxide or a nitride, it grew no metal, but nothing else either. For 7 precursors, its temperatures of decomposition were a mean 219 K from the published ones (42% of the absolute temperature; +162 K with its sign), or 120 K (23%; +40 K) if their carbon can become graphite, against 85 K for guessing their median. Many of the published ones are only upper bounds, and one is disputed. On the old cases, which are no test of the changes, it grew the metal in 19 of the 24 that did (RPBE in 4, and rev-vdW-DF2 in 2 if every adsorbate crowds every other), and wrongly in 3 of the 11 that didn't. It was off by 78 K (16%; +58 K) in 18 lowest reported temperatures of growth, against 47 K for guessing, and by 267 K (50%; +255 K) in 8 of decomposition, or 126 K (24%; +37 K) with graphite, against 86 K. Temperatures outside 50 to 650 °C count as those ends, and without graphite 9 of the 15 precursors didn't decompose below 650 °C. Most of the processes that grew the metal burn the ligands of Ru, Rh or Ir, and none confirms the model's growth from a chloride, or of a silicide or an aluminide.", "The model also missed our pass mark on published processes for Co, Cu, Ni, Pt, W and four nitrides, with no silicide or aluminide among them. They were listed beforehand, but the model was then changed after runs on closely related cycles, and a few weren't calculated. In rev-vdW-DF2 it grew the metal in 13 of 15 that did (7 if every adsorbate crowds every other, and 4 in RPBE), though two of those were only a Cu precursor's own decomposition. The count stayed at 13 until more of nitrogen's steps were added, which made it 14, but that came after these results had been seen, so the gain is no test. It grew the metal in just 2 of 12 more that had been set aside as poorer tests. It grew a conducting nitride in 2 of 10 that did, and only from 450 °C. Of 28 that gave an oxide, another nitride or nothing, it wrongly grew the conductor in 11 (4 with that crowding), and nothing in 14. With O₂ or O₃ as the only co-reactant, all 12 processes of Co, Cu, Ni and W really gave oxides, but it gave the metal in 7. It was off by a mean 122 K (23% of the absolute temperature; +89 K with its sign) in 11 lowest reported temperatures of growth, most of all on the nitrides, against 79 K for guessing their median. In 11 temperatures of decomposition, many only bounds and none on Cu or Ni, it was off by 264 K (51%; +264 K), or 135 K (26%; +84 K) with graphite, against 66 K. Those figures count as 650 °C the 2 that didn't grow below that, and the 7 that didn't decompose (1 with graphite).", "Against the tabulated enthalpies of 26 whole reactions of 12 precursors (halides, carbonyls and RuO₄), for each molecule of precursor, the mean absolute error was 1.57 eV (47% of the mean size) in rev-vdW-DF2, 1.59 (47%) in r²SCAN+rVV10, 1.94 (57%) in optB88-vdW and 1.76 (52%) in RPBE. Every one was too far uphill in every method, so the methods' spread doesn't show this error. VASP repeated three of them in all but RPBE, and was a further 0.05 to 0.36 eV uphill (2% to 13% of the error). In rev-vdW-DF2, 93 differences between them of over 0.3 eV (5.1 on average) were 15% off, and 95% had the right sign. So rev-vdW-DF2 missed our pass mark (0.5 eV and 15%). For 3 that burn two precursors' ligands, the mean absolute error was 5.53 eV (8.9% of the mean size) in rev-vdW-DF2, 4.46 (7.1%) in r²SCAN+rVV10, 5.67 (9.1%) in optB88-vdW and 4.88 (7.8%) in RPBE. So rev-vdW-DF2 missed our pass mark (the same).", "Against 15 barriers of small molecules on Ru, Rh, Ir and NiAl, derived from measurements (three are those of functionals that match molecular beams, one of them RPBE), the mean absolute error was 0.41 eV (46% of the mean size) in rev-vdW-DF2, 0.50 (55%) in r²SCAN+rVV10, 0.35 (39%) in optB88-vdW and 0.16 (18%) in RPBE. On average rev-vdW-DF2 put the 7 from the gas 0.56 eV (77%) too low, the 5 splittings on the surface 0.29 eV (31%) too low and the 3 recombinations 0.28 eV (22%) too high. In rev-vdW-DF2, 29 differences between them of over 0.2 eV (0.87 on average) were 58% off, and 86% had the right sign. So rev-vdW-DF2 missed our pass mark (0.2 eV and 25%, with differences under 50% off and 85% right in sign). RPBE met it. Trends between faces are barely tested. No measured case had a halogen, a precursor or a large ligand, or was on Mo or a silicide.", "Against 9 binding energies of H, O and small molecules on Ru, Rh and Ir, derived from measurements, the mean absolute error was 0.33 eV (29% of the mean size) in rev-vdW-DF2, 0.49 (43%) in r²SCAN+rVV10, 0.33 (29%) in optB88-vdW and 0.29 (25%) in RPBE. In rev-vdW-DF2, all of them were too strong. RPBE's error is mostly that of NH₃ and two alkanes, which it binds too weakly or not at all. In rev-vdW-DF2, 7 differences between them of over 0.2 eV (0.61 on average) were 25% off, and 100% had the right sign. So rev-vdW-DF2 missed our pass mark (0.2 eV and 25%, with differences under 50% off and 85% right in sign). Trends between faces are barely tested. No measured case had a halogen, a precursor or a large ligand, or was on Mo or a compound."], "this_network": {"fragments": 58, "steps": {"with a saddle": 77, "with no saddle on their lowest proposed path": 2, "with an estimated top": 1, "dropped, since a fragment of theirs falls apart by itself": 1}, "layers": 11}, "how_steps_are_given": "Each functional's list is the reaction energy and the barrier (electronic, in eV), and log10 of the rate constant per second at 200, 300 and 400 °C. All are for the bare face, and count from reactants that lie apart, so crowding changes them. A rate is the constant times each reactant's coverage, and a landing's is for one site at its dose's pressure. The bonds and the prefactor are rev-vdW-DF2's, and the prefactor goes with the electronic barrier at 300 °C. The lists of fastest steps rank only scissions, chosen transfers and desorption, and not additions or most other reverse steps, which may be faster.", "cycle": {"simulation": "rev-vdW-DF2's at 375 °C", "outcome": "self-limited growth", "its last cycle's balance for each Mo atom, to two figures, without traces but with side reactions, which an endless supply of gas can make huge": "Mo(PhEt)2(g) + 3.5 H2O(g) → Mo(s) + 0.23 PhEt(g) + 1.6 cyclo[C(CHCH2)CHCHCHCHCH](g) + 1.7 CO2(g) + 0.12 CO(g) + 6.2 H2(g)", "route": "One closed route along that cycle's net flows, for one unit of Mo. Others run beside it, so its net reaction needn't be the balance. On balance this route takes up no H2O.", "net": {"reaction": "Mo(PhEt)2(g) → Mo(s) + 2 cyclo[C(CHCH2)CHCHCHCHCH](g) + 2 H2(g)", "electronic energy, and free energy at 200, 300 and 400 °C with each gas at 1 bar, in eV": {"rev-vdW-DF2": [1.46, -1.24, -1.72, -2.19], "r²SCAN+rVV10": [1.77, -0.93, -1.41, -1.88], "optB88-vdW": [1.3, -1.4, -1.87, -2.35], "RPBE": [0.83, -1.88, -2.35, -2.82]}, "agreement": "The functionals agree on the sign at 300 °C, where they differ by up to 0.94 eV, or 51% of its mean size.", "by_other_methods": {"about": "Enthalpy at 298 K, partly from measurement. The gases and the solid's free atoms are in each method, in Gaussians, with rev-vdW-DF2's vibrations. The atoms condense by their elements' measured enthalpies of sublimation (CRC Handbook, 2000), and a compound forms from its elements in rev-vdW-DF2. It has no spin–orbit coupling, whose lowering of a heavy atom would put deposition further downhill. No rate or simulation uses it. Against the tabulated enthalpies of 12 reductions of gaseous halides and oxides by H₂, the mean absolute error was 0.46 eV (20% of the mean size) in ωB97M-V, 0.55 (23%) in ωB97M(2) and 0.35 (15%) in CCSD(T). So ωB97M-V missed our pass mark (0.5 eV and 15%). On the 26 reactions by which the slabs' methods were checked, the mean absolute error was 0.72 eV (21% of the mean size) in ωB97M-V, 0.85 (25%) in ωB97M(2) and 0.32 (9.4%) in CCSD(T). On the 3 that burn ligands, the mean absolute error was 1.68 eV (2.7% of the mean size) in ωB97M-V, 1.68 (2.7%) in ωB97M(2) and 0.32 (2.1%) in CCSD(T) (on the 1 that gave a value). No scored case had Rh or Ir.", "enthalpy_at_25_°C_eV": {"CCSD(T)": 1.08, "ωB97M-V": 0.65, "ωB97M(2)": 1.57}}}, "doses": [{"dose": "Mo(PhEt)2", "sum": "Mo(PhEt)2(g) → Mo(s) + 2 cyclo[C(CHCH2)CHCHCHCHCH](g) + 2 H2(g)", "steps": [{"step": "Mo(PhEt)2(g) → Mo(PhEt)2*", "rev-vdW-DF2": [-2.61, 0.0, 3.7, 3.6, 3.6], "r²SCAN+rVV10": [-3.02, 0.0, 3.7, 3.6, 3.6], "optB88-vdW": [-2.61, 0.0, 3.7, 3.6, 3.6], "RPBE": [0.31, 0.31, -3.7, -3.2, -2.9]}, {"step": "Mo(PhEt)2* → Mo(cyclo[C(CHCH3)CHCHCHCHCH])(PhEt)* + H*", "note": "Its top isn't a converged saddle, but is held where a learned potential's was.", "rev-vdW-DF2": [-3.34, 0.0, 13.0, 13.1, 13.1], "r²SCAN+rVV10": [-3.68, 0.0, 13.0, 13.1, 13.1], "optB88-vdW": [-3.11, 0.0, 13.0, 13.1, 13.1], "RPBE": [-2.86, 0.0, 13.0, 13.1, 13.1], "log10_prefactor": 13.1}, {"step": "Mo(cyclo[C(CHCH3)CHCHCHCHCH])(PhEt)* → Mo(PhEt)* + cyclo[C(CHCH3)CHCHCHCHCH]*", "rev-vdW-DF2": [-0.32, 0.48, 7.7, 8.6, 9.2], "r²SCAN+rVV10": [-0.33, 0.51, 7.4, 8.3, 9.0], "optB88-vdW": [-0.43, 0.43, 8.2, 9.0, 9.5], "RPBE": [-0.88, 0.43, 8.2, 9.0, 9.6], "bonds_at_the_saddle": "Mo–C 2.95 Å", "log10_prefactor": 12.8}, {"step": "Mo(PhEt)* → Mo(cyclo[C(CHCH3)CHCHCHCHCH])* + H*", "rev-vdW-DF2": [-0.24, 0.47, 9.0, 9.5, 9.9], "r²SCAN+rVV10": [-0.28, 0.45, 9.3, 9.7, 10.1], "optB88-vdW": [-0.24, 0.59, 7.8, 8.5, 9.0], "RPBE": [-0.04, 1.02, 3.2, 4.7, 5.8], "bonds_at_the_saddle": "C–H 1.48 Å", "log10_prefactor": 13.7}, {"step": "Mo(cyclo[C(CHCH3)CHCHCHCHCH])* → Mo* + cyclo[C(CHCH3)CHCHCHCHCH]*", "note": "Its lowest proposed path only rose, with no saddle, so the barrier is a lower bound for that path.", "rev-vdW-DF2": [0.23, 1.14, 1.5, 3.4, 4.8], "r²SCAN+rVV10": [0.22, 1.13, 1.6, 3.5, 4.9], "optB88-vdW": [0.25, 1.24, 0.4, 2.5, 4.0], "RPBE": [0.63, 1.66, -4.1, -1.1, 0.9], "log10_prefactor": 13.5}, {"step": "cyclo[C(CHCH3)CHCHCHCHCH]* → cyclo[C(CHCH2)CHCHCHCHCH]* + H*", "times": "2", "rev-vdW-DF2": [-0.31, 0.41, 10.6, 11.1, 11.4], "r²SCAN+rVV10": [-0.44, 0.42, 10.5, 11.0, 11.3], "optB88-vdW": [-0.23, 0.47, 10.0, 10.5, 11.0], "RPBE": [-0.13, 0.44, 10.3, 10.8, 11.2], "bonds_at_the_saddle": "C–H 1.54 Å", "log10_prefactor": 14.7}, {"step": "cyclo[C(CHCH2)CHCHCHCHCH]* → cyclo[C(CHCH2)CHCHCHCHCH](g)", "times": "2", "rev-vdW-DF2": [3.16, 3.16, -15.4, -9.3, -5.2], "r²SCAN+rVV10": [3.64, 3.64, -20.4, -13.5, -8.7], "optB88-vdW": [2.96, 2.96, -13.3, -7.6, -3.7], "RPBE": [1.12, 1.12, 6.3, 8.6, 10.1], "log10_prefactor": 18.4}, {"step": "2 H* → H2*", "times": "2", "rev-vdW-DF2": [0.9, 1.0, 2.9, 4.7, 6.0], "r²SCAN+rVV10": [1.05, 1.12, 1.6, 3.7, 5.1], "optB88-vdW": [0.91, 1.03, 2.6, 4.5, 5.8], "RPBE": [0.9, 1.0, 2.9, 4.7, 6.0], "bonds_at_the_saddle": "H–H 1.21 Å", "log10_prefactor": 13.5}, {"step": "H2* → H2(g)", "times": "2", "rev-vdW-DF2": [0.22, 0.22, 12.4, 12.7, 12.9], "r²SCAN+rVV10": [0.3, 0.3, 11.6, 12.0, 12.3], "optB88-vdW": [0.19, 0.19, 12.8, 13.0, 13.1], "RPBE": [0.03, 0.03, 13.0, 13.1, 13.1], "log10_prefactor": 14.7}, {"step": "Mo* → Mo(s)", "reaction_energy_eV": {"rev-vdW-DF2": -0.21, "r²SCAN+rVV10": -0.24, "optB88-vdW": -0.19, "RPBE": -0.17}}]}]}, "competing_reactions": {"fastest_steps_of_each_reactant_and_ligand": {"Mo(PhEt)2*": [{"step": "Mo(PhEt)2* → Mo(cyclo[C(CHCH3)CHCHCHCHCH])(PhEt)* + H*", "values": "as above"}, {"step": "Mo(PhEt)2* → Mo(PhEt)* + PhEt*", "rev-vdW-DF2": [-3.13, 0.15, 11.0, 11.3, 11.5], "r²SCAN+rVV10": [-3.42, 0.21, 10.3, 10.8, 11.1], "optB88-vdW": [-2.97, 0.1, 11.5, 11.7, 11.9], "RPBE": [-3.24, 0.05, 12.1, 12.2, 12.3], "bonds_at_the_saddle": "Mo–C 2.90 Å", "log10_prefactor": 12.6}, {"step": "Mo(PhEt)2* → Mo(PhEt)2(g)", "rev-vdW-DF2": [2.61, 2.61, -10.8, -5.8, -2.3], "r²SCAN+rVV10": [3.02, 3.02, -15.1, -9.3, -5.3], "optB88-vdW": [2.61, 2.61, -10.7, -5.7, -2.3], "RPBE": [-0.31, 0.0, 13.0, 13.1, 13.1], "log10_prefactor": 17.2}], "H2O*": [{"step": "H2O* + O* → 2 OH*", "rev-vdW-DF2": [-0.44, 0.0, 13.0, 13.1, 13.1], "r²SCAN+rVV10": [-0.56, 0.0, 13.0, 13.1, 13.1], "optB88-vdW": [-0.51, 0.0, 13.0, 13.1, 13.1], "RPBE": [-0.54, 0.0, 13.0, 13.1, 13.1], "bonds_at_the_saddle": "O–H 1.13 Å, H–O 1.32 Å", "log10_prefactor": 13.1}, {"step": "H2O* → OH* + H*", "rev-vdW-DF2": [-1.06, 0.47, 9.2, 9.8, 10.2], "r²SCAN+rVV10": [-1.2, 0.54, 8.5, 9.2, 9.7], "optB88-vdW": [-1.12, 0.47, 9.2, 9.8, 10.2], "RPBE": [-0.94, 0.56, 8.2, 8.9, 9.5], "bonds_at_the_saddle": "O–H 1.32 Å", "log10_prefactor": 13.9}, {"step": "H2O* → H2O(g)", "rev-vdW-DF2": [0.77, 0.77, 7.4, 8.6, 9.5], "r²SCAN+rVV10": [0.89, 0.89, 6.1, 7.6, 8.6], "optB88-vdW": [0.77, 0.77, 7.4, 8.7, 9.5], "RPBE": [0.41, 0.41, 11.2, 11.8, 12.2], "log10_prefactor": 15.4}], "PhEt*": [{"step": "PhEt* → cyclo[C(CHCH3)CHCHCHCHCH]* + H*", "rev-vdW-DF2": [-0.53, 0.26, 11.3, 11.6, 11.9], "r²SCAN+rVV10": [-0.59, 0.27, 11.2, 11.5, 11.8], "optB88-vdW": [-0.57, 0.3, 10.9, 11.3, 11.5], "RPBE": [-0.5, 0.33, 10.6, 11.0, 11.3], "bonds_at_the_saddle": "C–H 1.56 Å", "log10_prefactor": 13.9}, {"step": "PhEt* → PhEt(g)", "rev-vdW-DF2": [2.04, 2.04, -4.0, -0.1, 2.6], "r²SCAN+rVV10": [2.41, 2.41, -7.9, -3.3, -0.1], "optB88-vdW": [1.88, 1.88, -2.3, 1.3, 3.8], "RPBE": [0.08, 0.08, 13.0, 13.1, 13.1], "log10_prefactor": 17.9}]}, "the_precursor_alone": {"about": "One dose and purge of the precursor on the clean face at 400 °C, in rev-vdW-DF2's simulation.", "gases_given_off_less_taken_up_per_nm2": {"H2(g)": 9.9, "Mo(PhEt)2(g)": -2.1, "cyclo[C(CHCH2)CHCHCHCHCH](g)": 1.7, "PhEt(g)": 0.41}, "left_on_each_nm2": {"C2*": 2.2, "Mo*": 0.97}, "one_of_its_routes": "Mo(PhEt)2(g) → Mo(s) + 2 cyclo[C(CHCH2)CHCHCHCHCH](g) + 2 H2(g)", "steps": [{"step": "Mo(PhEt)2(g) → Mo(PhEt)2*", "values": "as above"}, {"step": "Mo(PhEt)2* → Mo(cyclo[C(CHCH3)CHCHCHCHCH])(PhEt)* + H*", "values": "as above"}, {"step": "Mo(cyclo[C(CHCH3)CHCHCHCHCH])(PhEt)* → Mo(PhEt)* + cyclo[C(CHCH3)CHCHCHCHCH]*", "values": "as above"}, {"step": "Mo(PhEt)* → Mo(cyclo[C(CHCH3)CHCHCHCHCH])* + H*", "values": "as above"}, {"step": "Mo(cyclo[C(CHCH3)CHCHCHCHCH])* → Mo* + cyclo[C(CHCH3)CHCHCHCHCH]*", "values": "as above"}, {"step": "cyclo[C(CHCH3)CHCHCHCHCH]* → cyclo[C(CHCH2)CHCHCHCHCH]* + H*", "times": "2", "values": "as above"}, {"step": "cyclo[C(CHCH2)CHCHCHCHCH]* → cyclo[C(CHCH2)CHCHCHCHCH](g)", "times": "2", "values": "as above"}, {"step": "2 H* → H2*", "times": "2", "values": "as above"}, {"step": "H2* → H2(g)", "times": "2", "values": "as above"}, {"step": "Mo* → Mo(s)", "values": "as above"}]}, "by_thermodynamics": {"about": "Each reactant's most favourable overall reaction by itself or with the film, whatever its rate, among the calculated solids and this network's gases, by rev-vdW-DF2's free energy at 300 °C.", "Mo(PhEt)2": {"reaction": "31 Mo(s) + Mo(PhEt)2(g) → 16 Mo2C(s) + 10 H2(g)", "electronic energy, and free energy at 200, 300 and 400 °C with each gas at 1 bar, in eV": {"rev-vdW-DF2": [-8.81, -16.41, -17.45, -18.54], "r²SCAN+rVV10": [-7.02, -14.62, -15.66, -16.75], "optB88-vdW": [-8.04, -15.63, -16.67, -17.76], "RPBE": [-4.61, -12.21, -13.25, -14.34]}, "agreement": "The functionals agree on the sign at 300 °C, where they differ by up to 4.20 eV, or 27% of its mean size."}, "H2O": {"reaction": "1/2 Mo(s) + H2O(g) → 1/2 MoO2(s) + H2(g)", "electronic energy, and free energy at 200, 300 and 400 °C with each gas at 1 bar, in eV": {"rev-vdW-DF2": [-0.71, -0.67, -0.63, -0.59], "r²SCAN+rVV10": [-0.76, -0.72, -0.67, -0.63], "optB88-vdW": [-0.9, -0.86, -0.81, -0.77], "RPBE": [-0.23, -0.19, -0.15, -0.11]}, "agreement": "The functionals agree on the sign at 300 °C, where they differ by up to 0.66 eV, or 117% of its mean size."}}, "decomposition_in_the_gas": {"method": "Single points in Gaussian bases in our DFT code, on PBE0-D3(BJ) structures, for the single steps that a search with the learned potential OrbMol-v2 found likeliest. Saddles have transition-state theory's rates, and bonds that break without one a ceiling, from rejoining at every collision. The rates are for 10 Pa of the vapour in 100 Pa of N2, and are forward ones alone, so less is lost where the products rejoin. Surfaces, chains and routes of several steps aren't counted, and can be far faster. Against 5 measured rates of silanes' and aluminium alkyls' eliminations at high pressure, the rates were off by a mean factor of 18.1 in ωB97M-V, 19.8 in PBE0-D3(BJ) and 86.0 in r²SCAN-D4. As free-energy barriers, in ωB97M-V, 8 differences between them of over 0.2 eV (0.68 on average) were 29% off, and 100% had the right sign. So ωB97M-V missed our pass mark (tenfold, with differences under 50% off and 85% right in sign). No transition metal's rate was checked, nor the slowing at low pressure. These rates aren't in the simulation.", "Mo(PhEt)2": {"fastest_at_400_°C": "Mo(PhEt)2 → Mo(cyclo[C(CH2)CHCHCHCHCH])(PhEt) + CH3", "log10 of a ceiling on the calculated channels' forward rate per second at 200, 300 and 400 °C": {"ωB97M-V": [-14.9, -8.8, -4.5], "PBE0-D3(BJ)": [-14.3, -8.4, -4.2], "r²SCAN-D4": [-11.4, -6.0, -2.1], "ωB97M(2)": [-17.5, -11.0, -6.4]}}, "H2O": {"fastest_at_400_°C": "H2O → OH + H", "log10 of a ceiling on the calculated channels' forward rate per second at 200, 300 and 400 °C": {"ωB97M-V": [-45.4, -36.0, -29.4], "PBE0-D3(BJ)": [-44.1, -35.0, -28.5], "r²SCAN-D4": [-44.1, -34.9, -28.5], "ωB97M(2)": [-45.7, -36.3, -29.6], "CCSD(T)": [-45.7, -36.3, -29.6]}}}}, "simulated_growth": {"about": "Simulated every 25 °C. Growth is the metal's atoms a nm² in the last cycle, and counts from 0.15. It's unlimited, as in chemical vapour deposition, if it's over 30 or if a dose of the precursor by itself still deposits over a quarter as much after 200 to 1,900 s of it, on the shared steps, which lack any traps or routes that this cycle's add. That deposit may then still be changing, by tenfold or more. What one reactant deposits otherwise is named at about that share, and etching is a net loss of the metal. Such rates assume an endless supply of gas. Self-limited growth needn't be saturated, since the cycle may clear the residues that stop a reactant by itself. A window is where growth is self-limited, the metal's share of the deposit is within 9 at.% of the film's, the precursor doesn't go on depositing with its residues, and no foreign solid is named. One is named only if it's favoured at the end of every dose (in unlimited growth, of the precursor's), among the elements and the incomplete set of compounds, nearly all binary, that were calculated. The face also has to hold over one atom a nm² of each of its foreign elements, even if only in whole ligands, so a solid may be favoured within a window too. Of several, the one that gains most for each of its atoms is named, though another may be more stable. Wherever growth passed those tests as self-limited, up to five cycles were also run with the precursor's dose 100 times as long, and likewise with that of any co-reactant with Al or Zn. The precursor's part of a deposit is its metal, and that co-reactant's is all the rest. Unless that part was then under 4.5 atoms a nm², or under 7.5 times the usual growth, whole runs followed with the dose 10 and 100 times as long, and one that swings gives its mean. A rise from one length to the next is steep if each usual dose's length adds over 0.15 atoms a nm², and over a quarter of the usual growth. Growth doesn't count as self-limited where that part passes 45 atoms a nm² (80 for the precursor on a metal, with a co-reactant of Si or B, or with one of Al or Zn where the precursor alone deposits under 0.15) with or after a steep rise, even if it then levels off. Where the hundredfold dose gave under 45, but over 13.5 and over 22.5 times the usual growth, a dose 1,000 times as long was run too, which counts only if its own rise is steep. All those runs start from the clean face, which a longer dose can poison sooner, so a rise can be missed. The amounts are given up to 400 °C, and not for the further runs. All four functionals put every checked deposition from a halide, a carbonyl or RuO4 too far uphill, by about half of its enthalpy's mean size, so a lack of growth, or etching, may be false even where they agree.", "doubt": "At 525 °C in rev-vdW-DF2; 325 °C in r²SCAN+rVV10; 175 and 500 °C in optB88-vdW the deposit rises in step with the precursor's dose, though the precursor alone deposits almost nothing. That run has only the shared steps, and may crowd the precursor's own O, N or Si differently, so either result may be false. As the precursor lands, a ligand already lets go of much of its hold on the metal, so its binding includes that, and its first barriers aren't those of the whole molecule. Whether a search finds such a form is partly chance, and can make similar precursors' binding differ by over 2 eV. The precursor's carbon has no sink in the model's main runs, so any that stays shuts the face, and limits the growth by assumption. A lack of deposition by the precursor alone, or a window's upper end, is therefore no sign that it's stable. In the other limit, if its carbon can also become graphite with no barrier, which may be too easy, the precursor alone first goes on depositing at 50 °C in rev-vdW-DF2. Only bare C atoms and chains become graphite, so any other fragments can jam the face, and delay that by over 100 K. Growth counts as self-limited at 375 to 500 °C in rev-vdW-DF2; 175 and 400 to 550 °C in r²SCAN+rVV10; 375 to 475 °C in optB88-vdW, though it's unlimited at a lower temperature. Only thresholds tell the two apart, so it may still rise in step with the dose. Near or below the simulated amounts of O*, DFT's layers rebuild the face or react, so their saturation is unsure, and a real face may go on reacting. Whether rev-vdW-DF2 has a window rests on which adsorbates are assumed to crowd each other.", "rev-vdW-DF2": {"°C": [100, 150, 200, 250, 300, 350, 400], "Mo in a cycle": [43, 25, 11], "Mo from the precursor alone, with no sink for its carbon": [0, 0, 0], "the same if its residues can form solids": [0, 0, 0, 0, 0, 0], "Mo from the precursor alone, if its residues can form solids, and its carbon graphite, with no barrier": [59, 75], "atoms a nm² in a cycle with longer doses of Mo(PhEt)2": {"125 °C, where a longer dose's amounts are still changing": {"times as long": [100], "Mo": [200, 460]}, "300 °C": {"times as long": [100], "Mo": [25, 170, 1200]}, "325 °C": {"times as long": [100], "Mo": [660]}, "350 °C": {"times as long": [100], "Mo": [100, 160]}}, "still_changing_in_the_last_cycle": "75 to 125 °C", "C left in broken ligands by its first dose": [16, 16, 16, 16, 16, 16, 16]}, "r²SCAN+rVV10": {"°C": [100, 150, 200, 250, 300, 350, 400], "Mo in a cycle": [44, 13], "Mo from the precursor alone, with no sink for its carbon": [0.0096, 0, 0], "the same if its residues can form solids": [0, 0, 0, 0, 0], "Mo from the precursor alone, if its residues can form solids, and its carbon graphite, with no barrier": [87], "atoms a nm² in a cycle with longer doses of Mo(PhEt)2": {"175 °C, where a longer dose's amounts are still changing": {"times as long": [100], "Mo": [200]}, "200 °C": {"times as long": [100], "Mo": [170, 1000]}, "325 °C": {"times as long": [100], "Mo": [140, 1100]}, "350 °C": {"times as long": [100], "Mo": [120, 520]}, "375 °C": {"times as long": [100], "Mo": [14, 97, 140]}}, "still_changing_in_the_last_cycle": "150 °C", "C left in broken ligands by its first dose": [16, 16, 16, 16, 16, 16, 16]}, "optB88-vdW": {"°C": [100, 150, 200, 250, 300, 350, 400], "Mo in a cycle": [0, 110, 66, 43], "Mo from the precursor alone, with no sink for its carbon": [0, 0, 0, 0], "Mo from the precursor alone, if its residues can form solids, and its carbon graphite, with no barrier": [260], "atoms a nm² in a cycle with longer doses of Mo(PhEt)2": {"175 °C": {"times as long": [100], "Mo": [5.5, 56]}, "200 °C": {"times as long": [100], "Mo": [280, 2400]}}, "still_changing_in_the_last_cycle": "125 °C", "C left in broken ligands by its first dose": [16, 16, 16, 16, 16, 16]}, "RPBE": {"outcomes": {"50 to 100 °C": "no growth of Mo", "125 °C": "no growth of Mo, with solid MoO2 favoured", "150 to 650 °C": "no growth of Mo, with solid Mo4O11 favoured"}, "°C": [100, 150, 200, 250, 300, 350, 400], "Mo in a cycle": [0, 0, 0, 0, 0.0087, 0.014, 0.022], "Mo from the precursor alone, with no sink for its carbon": [0, 0, 0, 0, 0.011, 0.014, 0.021], "Mo from the precursor alone, if its residues can form solids, and its carbon graphite, with no barrier": [0, 0, 0, 0, 0.011, 0.014, 0.021], "C left in broken ligands by its first dose": [0.0081, 0.014, 0.025, 0.042, 0.046, 0, 0], "at_400_°C_where_the_cycles_give_no_growth": {"most_limiting_step": "Mo(PhEt)2(g) → Mo(PhEt)2*, in the dose and purge of Mo(PhEt)2. Its barrier on the bare face is 0.31 eV. Made ten times faster both ways, it raises the growth a few cycles later from 0.022 to 0.041, the most of 12 tried that pile up no residue. Over the last 20 of 200 more cycles the mean growth is 0.041 with that haste, and 0.022 without."}}}, "one_simulated_cycle": {"about": "Cycle 3 of rev-vdW-DF2's simulation at 375 °C, on each nm². Only the largest amounts are given.", "doses": [{"dose": "Mo(PhEt)2", "gases_given_off_less_taken_up": {"H2(g)": 34, "cyclo[C(CHCH2)CHCHCHCHCH](g)": 21, "Mo(PhEt)2(g)": -14, "CO2(g)": 6.0, "PhEt(g)": 3.1, "CO(g)": 1.6}, "left_after_its_purge": {"O*": 9.8, "CCCHCHCC*": 2.3, "C2*": 1.6, "Mo*": 0.84}}, {"dose": "H2O", "gases_given_off_less_taken_up": {"H2(g)": 50, "H2O(g)": -48, "CO2(g)": 17, "CO(g)": 0.026}, "left_after_its_purge": {"O*": 23, "Mo*": 0.84}}]}, "simulated_window_up_to_400_°C": {"rev-vdW-DF2": "375 to 400 °C", "r²SCAN+rVV10": "400 °C", "optB88-vdW": "375 to 400 °C", "RPBE": "none", "agreement": "The functionals disagree on whether there is one.", "rev-vdW-DF2, if every adsorbate crowds every other": "none", "what the precursor's own deposition leaves of each window if its carbon can also become graphite with no barrier": {"rev-vdW-DF2": "none", "r²SCAN+rVV10": "none", "optB88-vdW": "none"}, "caveat": "Within rev-vdW-DF2's window, a long dose of the precursor by itself favours solid C. It might go on decomposing on that solid, which the model can't show, so a real window may end far lower.", "solids_within_a_cycle": "At 375 °C rev-vdW-DF2 favours solid MoC after Mo(PhEt)2, by 0.30 eV an atom; and MoO2 after H2O, by 0.63 eV an atom. The model keeps such atoms on top, for another dose to remove, so a real film may be less pure, or that solid.", "self-limited growth, without the window's other conditions": {"rev-vdW-DF2": "375 to 400 °C", "r²SCAN+rVV10": "175 and 400 °C", "optB88-vdW": "125 and 375 to 400 °C", "RPBE": "none"}}}